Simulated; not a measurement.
{"formula": "TaFeGe", "space_group": "Pnma", "property": "magnetic moments under pressure", "method": {"name": "r²SCAN, from cells of slightly less and more volume with the shape and atoms relaxed, at 0 K", "program": "dft", "known_error": "In our tests of r²SCAN on three strongly magnetic metals, the net moment's fall with pressure was within 12% of the measured one in two of them, but three times too small in YFe₂, and in 29 crystals whose d ln m/d ln V was 1 or more, another meta-GGA found no magnetic order in half, and typically differed by a factor of two in the rest."}, "notes": ["The values leave out spin–orbit coupling.", "The remaining notes are on the crystal's structure and ground state.", "r²SCAN can give a metal moments that are too large, or that the real one lacks, and can choose the wrong order."], "values": {"log_moment_slope_with_log_volume": 1.24, "hydrostatic_bulk_modulus_GPa": 184}, "structure": {"cell": {"a": 6.413, "b": 3.565, "c": 7.626}, "sites": [["Ta", "4c", 0.0378, 0.25, 0.1627], ["Fe", "4c", 0.1351, 0.25, 0.5615], ["Ge", "4c", 0.2634, 0.25, 0.8643]], "relaxed_in": "r²SCAN", "starting_structure": "a calculated one from the Materials Project"}, "ground_state": {"method": "r²SCAN", "program": "dft", "energy_above_hull_meV_per_atom": 0, "magnetic_order": "antiferromagnetic"}, "notes_on_the_results": {"notes": ["With 2% less and more volume (steps of 0.02 in ln V), and the shape and atoms relaxed, in the same magnetic order, the pressure changes by +3.83 and −3.51 GPa, which is a bulk modulus of 184 GPa. Each 1% of volume changes a by 0.32%, b by 0.29% and c by 0.39%.", "The integral of the spin density's size, which is 0.98 μB per atom, changes by −2.58% when squeezed and by +2.40% when stretched, so d ln m/d ln V is 1.24."]}, "run_times": {"this_property": ["r²SCAN relaxation in a fixed cell, 6 runs (12 atoms, 540 k-points, spin-polarised): from 42 s (3 steps) to 86 s (5 steps) on 16 vCPUs (AMD EPYC), summing to 6.3 min."]}}